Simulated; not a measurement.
{"formula": "Sr4CeTh3P8", "space_group": "R-3m", "property": "refractive index and optical absorption", "method": {"name": "r²SCAN+rVV10 by independent particles, moved to HSE06's gap, without excitons, local fields, phonons or spin–orbit coupling", "program": "dft", "known_error": "In our tests on 54 crystals with direct gaps over 1.2 eV, it missed the refractive index measured below the gap by 3% on average, while Abbe numbers were about a quarter too high, and absorption near the edge was often only half the measured."}, "notes": ["r²SCAN+rVV10 misplaces the f levels of Ce, so the transitions from or to them are unreliable.", "The onsets share the error of HSE06's gap. In our three tests on gaps that end in an empty f level, HSE06 without spin–orbit coupling lay 0 to 1.1 eV above the measured optical gap.", "The remaining notes are on the crystal's structure and ground state.", "r²SCAN leaves the 4f electron of trivalent Ce at the Fermi level, which can make an insulator a metal. A partly filled 4f shell has several states in r²SCAN, and a calculation can end in one that is up to 0.1 eV per atom above the lowest."], "caution": "Some of these results are doubtful; see the notes after them.", "structure": {"cell": {"a": 8.484, "c": 20.965}, "sites": [["Sr", "3a", 0, 0, 0], ["Sr", "9e", 0.5, 0, 0], ["Ce", "3b", 0, 0, 0.5], ["Th", "9d", 0.5, 0, 0.5], ["P", "6c", 0, 0, 0.242], ["P", "18h", 0.165, 0.835, 0.5743]], "relaxed_in": "r²SCAN+rVV10", "starting_structure": "a calculated one from the Alexandria database"}, "values": {"refractive_index_at_long_wavelengths": 3.43, "electronic_permittivity": 11.8, "refractive_index_at_589_nm": 3.19, "refractive_index_at_589_nm_by_polarisation": {"across c": 3.25, "along c": 3.08}, "birefringence_at_long_wavelengths": 0.326, "birefringence_at_589_nm": 0.166, "abbe_number": null, "onset_of_direct_absorption_at_1_per_μm_eV": 1.12, "onset_above_band_gap_eV": 0.17, "onset_of_direct_absorption_at_10_per_μm_eV": 1.29, "direct_absorption_at_589_nm_per_μm": 24, "efficiency_of_an_ideal_solar_cell_0.5_μm_thick_by_direct_absorption_percent": 27.3}, "ground_state": {"method": "r²SCAN+rVV10", "program": "dft", "energy_above_hull_meV_per_atom": 1, "magnetic_order": "none"}, "notes_on_the_results": {"notes": ["Every transition is moved up by 0.17 eV, which makes the least direct gap 0.95 eV, as in HSE06. That is also its band gap. The calculated cell is nearly 4 copies of a smaller one, whose bands it folds together, so the least direct gap here may be an indirect gap of that smaller cell.", "The transition across r²SCAN+rVV10's least direct gap, at Γ in this cell's folded zone, is weak: its Kane energy 2|p|²/m is 0.08 eV, as a mean over polarisations (0.11 across c and 0.02 along c). Several states lie at each end, and the Kane energy is summed over those at one end. The first transition at that point whose mean Kane energy is 1 eV or more lies 0.19 eV higher.", "The polarisations' onsets lie close together: their spread, from where one reaches 1 per μm to where all do, is 0.03 eV.", "Up to 8 eV, the mean ε₂, smoothed by 0.1 eV, has peaks of 12 at 1.5 eV, 9.0 at 2.7 eV, 9.1 at 3.8 eV and 9.9 at 6.3 eV.", "Light of 589 nm lies above the direct gap, so the index there is the real part of a complex one, which we haven't tested and which can change fast with the wavelength. The mean index rises by 0.0124 from 656 to 486 nm, for an Abbe number of 176.9, which doesn't count, since the crystal absorbs at or near those wavelengths.", "Sunlight (AM1.5G) offers 50.7 mA/cm² above the band gap of 0.95 eV, of which a film 500 nm thick on a mirror, with no reflection at its front, absorbs 44.7. With only the radiative loss of a perfect absorber with that gap, a film's efficiency would be 27.3%.", "Spin–orbit coupling, which is left out, narrows the band gap by 0.06 eV, and may move the onsets by as much.", "The remaining notes are on the crystal's structure and ground state.", "At its size, the gap in r²SCAN+rVV10 is typically 20 to 40% too narrow, by our tests, and can be under half the real one.", "Its Ce comes out tetravalent, with no moment, which is doubtful in a compound without N, O, F or Cl: in our tests Ce was trivalent in all 30 such compounds that had a gap and a measured structure, though most of their formulas ask for that. So the real crystal, if it exists, may have moments on Ce, and then a narrower gap or none, whatever the method's usual error."]}, "run_times": {"this_property": ["HSE06 single point with band energies (16 atoms, 50 k-points, bands at 3 k-points): 5.4 min on 16 vCPUs (Intel Xeon).", "r²SCAN+rVV10 single point with independent-particle optics (16 atoms, 108 k-points, 210 bands, k·p interpolation between the k-points): 3.4 min on 4 vCPUs (Intel Xeon).", "r²SCAN+rVV10 single point with independent-particle optics (16 atoms, 108 k-points, 1 k-point for the optics, 93 empty bands): 91 s on 4 vCPUs (Intel Xeon).", "Together these used 1.8 vCPU-hours."]}}